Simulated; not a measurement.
{"subject": "Diffusion of Ru as an interstitial along the (10-12) twin boundary of TaN (WC type)", "series": ["Interstitials diffusing along the (10-12) twin boundary of TaN (WC type), in which the moving element changes", "Diffusion of Ru as an interstitial along grain boundaries of TaN (WC type), in which the boundary changes"], "method": "Plane-wave PAW r²SCAN, at a cutoff of 510 eV, with no spin–orbit coupling, zero-point energy, tunnelling or entropy. The periodic cell has 176 sites and one defect, 8.3 Å from its images. Its size is fixed, as are the atoms at its second boundary, 14.3 Å away. The perfect crystal's cell has 128 sites, and meshes that are about as dense. The perfect crystal's lowest form was also relaxed in r²SCAN in a cell of 432 sites. That changes its lowest energy by -0.20 eV in r²SCAN, and the segregation energies count from there. PBEsol and RPBE take r²SCAN's change. The perfect crystal's barriers are still the smaller cell's. A learned potential proposed the defect's forms and the hops between them, some of several atoms at once, within about 4.5 Å of the boundary. An optimiser of ours then relaxed on r²SCAN's forces the forms that might be lowest, and the forms and saddles of the lowest routes, aiming at 0.03 eV/Å, on 5 k-points and with a Gaussian smearing of 0.25 eV. Those runs had no spin. For some lesser hop it found only a path that stays under the route's top, and no saddle. Hops in which atoms pass from site to site in a ring round the cell were left out. Each relaxed hop was traced from end to end, in steps that move no atom by more than about 1 Å, so a short one may have no points but its ends and its top. No frequencies were calculated. Each energy is a single point on 29 k-points, with a search for lower electronic states, extrapolated from a smearing of 0.15 eV. There the program solves a few k-points and interpolates to the rest, and the search's trials take a coarser mesh. The other methods are such single points on r²SCAN's deciding structures, on 29 k-points, scaled to their own volume of TaN: PBEsol (480 eV, lengths × 0.9954) and RPBE (480 eV, lengths × 1.0098). Lengths, charges and moments are r²SCAN's. A route is a chain of hops that carries Ru on without end, at least partly along the named direction, and its migration barrier is its highest point over that defect's lowest form. Each migration barrier counts from the lowest state in its own cell, so where the boundary binds the mover it can have a higher one than the crystal and still carry more.", "known_errors": "In random cases without a gap, a second search, twice as hard and on another potential, changed the easiest direction's value by 0.03 eV on average (2% of the mean value), and by over 0.1 eV in 4 of 32, and the other direction's by 0.02 eV on average (1% of the mean value), and by over 0.1 eV in 3 of 32. In tests, mostly of metals' grain boundaries, a new search in a cell of about twice the area changed the easiest direction's value by 0.15 eV on average (8% of the mean value), and by over 0.1 eV in 7 of 12, and the other direction's by 0.13 eV on average (6% of the mean value), and by over 0.1 eV in 3 of 11. One ordered boundary or interface at 0 K isn't a real one, which is more disordered and has many routes. ", "lab_check": "Too few measurements could be compared to pass or fail our migration barriers in conducting compounds. The mean error of r²SCAN was 1.56 eV for 3 loosely measured activation energies of guests in films of TiN (205% of their size, with all of ours too high). Such measurements disagree widely, and a film may have open gaps between its grains.", "clean_boundary": {"method": "r²SCAN", "crystal": "WC type", "disorientation_deg": 82.25, "energy_J_m2": 1.331, "excess_volume_A": 0.49, "work_of_separation_J_m2": 5.27, "roomiest_hole_radius_A": 2.19, "roomiest_hole_radius_in_the_bulk_A": 1.84, "repeat_in_coincidence_cells": 1, "found_by": "A search of 13,492 trials on interatomic potentials, ranked by the learned PET-MAD, varied the grains' slide, the boundary's number of atoms and its repeat, at the crystal's composition. r²SCAN relaxed the lowest candidates, and this is the lowest of those that ended soundly, or the simplest that ties with it."}, "doubts": ["Some of these results are doubtful; see the notes after them."], "in_the_perfect_crystal": [{"defect": "Ru as an interstitial", "searched": {"PET-MAD": {"starts": 31, "forms": 4, "paths": 116}, "r²SCAN": {"forms": 2, "paths": 7, "further_tops_looked_at": 3}}, "forms": [{"form": "A", "Ru": {"neighbours_A": {"N": [1.92, 2.01, 2.12], "Ta": [2.3, 2.3, 2.43, 2.43, 2.51, 2.51]}, "next_atom_beyond_those_A": 3.22, "Voronoi_volume_A3": 9.5, "Bader_charge_e": -0.64}, "over_the_lowest_form_eV": {"r²SCAN": 0.0}}, {"form": "B", "Ru": {"neighbours_A": {"N": [1.95], "Ta": [2.35, 2.39, 2.39, 2.43, 2.43, 2.46]}, "next_atom_beyond_those_A": 2.98, "Voronoi_volume_A3": 11.9, "Bader_charge_e": -0.79, "moment_muB": 0.13}, "antisites": ["Ru on N"], "atoms_between_sites": ["N"], "host_atoms_well_off_their_sites": 1, "over_the_lowest_form_eV": {"r²SCAN": 1.57}}], "main_hops": [{"hop": 1, "between_forms": ["A", "A"], "atoms_that_move_A": [["N", 1.03]], "N_at_the_top": {"neighbours_A": {"Ru": [1.95], "Ta": [1.98, 2.08]}, "next_atom_beyond_those_A": 2.34, "Voronoi_volume_A3": 10.1, "Bader_charge_e": -1.5}, "top_over_its_two_ends_eV": {"r²SCAN": [0.29, 0.29]}, "top_over_the_lowest_form_eV": {"r²SCAN": 0.29}}, {"hop": 2, "between_forms": ["B", "A"], "atoms_that_move_A": [["N", 1.83], ["Ru", 1.73]], "Ru_at_the_top": {"neighbours_A": {"N": [2.04, 2.13, 2.21], "Ta": [2.31, 2.32, 2.36, 2.36]}, "next_atom_beyond_those_A": 2.73, "Voronoi_volume_A3": 10.6, "Bader_charge_e": -0.69}, "top_over_its_two_ends_eV": {"r²SCAN": [0.53, 2.1]}, "top_over_the_lowest_form_eV": {"r²SCAN": 2.1}}], "lowest_route_in_any_direction": {"hops_in_a_repeat": 3, "repeat_A": 2.93, "highest_hop": 2, "migration_barrier_eV": {"r²SCAN": 2.1, "PBEsol": 2.0, "RPBE": 1.95}}}], "at_the_boundary": [{"defect": "Ru as an interstitial", "searched": {"PET-MAD": {"starts": 120, "forms": 71, "paths": 526}, "r²SCAN": {"forms": 12, "paths": 12, "further_tops_looked_at": 13}}, "forms": [{"form": "A", "Ru": {"height_A": 0.28, "neighbours_A": {"N": [2.2, 2.24], "Ta": [2.39, 2.42, 2.46]}, "next_atom_beyond_those_A": 2.78, "Voronoi_volume_A3": 13.7, "Bader_charge_e": -1.02}, "atoms_between_sites": ["Ru", "Ta"], "host_atoms_well_off_their_sites": 1, "over_the_lowest_form_eV": {"r²SCAN": 0.0}}, {"form": "B", "Ru": {"height_A": 0.03, "neighbours_A": {"N": [2.1, 2.32], "Ta": [2.33, 2.45, 2.45, 2.58, 2.58, 2.62]}, "next_atom_beyond_those_A": 3.21, "Voronoi_volume_A3": 13.4, "Bader_charge_e": -1.2}, "over_the_lowest_form_eV": {"r²SCAN": 0.86}}, {"form": "C", "Ru": {"height_A": 0.8, "neighbours_A": {"Ta": [2.35, 2.36, 2.47]}, "next_atom_beyond_those_A": 2.86, "Voronoi_volume_A3": 16.3, "Bader_charge_e": -1.73}, "atoms_between_sites": ["N", "Ru", "Ta"], "host_atoms_well_off_their_sites": 2, "over_the_lowest_form_eV": {"r²SCAN": 1.27}}, {"form": "D", "Ru": {"height_A": 1.65, "neighbours_A": {"N": [2.11, 2.27, 2.28], "Ta": [2.44, 2.45, 2.46, 2.47, 2.67]}, "next_atom_beyond_those_A": 3.04, "Voronoi_volume_A3": 11.8, "Bader_charge_e": -0.75}, "atoms_between_sites": ["N", "Ru"], "host_atoms_well_off_their_sites": 1, "over_the_lowest_form_eV": {"r²SCAN": 1.91}}, {"form": "E", "Ru": {"height_A": 0.05, "neighbours_A": {"N": [2.18], "Ta": [2.34, 2.4, 2.48, 2.51, 2.62, 2.73]}, "next_atom_beyond_those_A": 3.14, "Voronoi_volume_A3": 14.4, "Bader_charge_e": -1.59}, "atoms_between_sites": ["N", "Ru"], "host_atoms_well_off_their_sites": 1, "over_the_lowest_form_eV": {"r²SCAN": 2.02}}, {"form": "F", "Ru": {"height_A": 0.52, "neighbours_A": {"Ta": [2.33, 2.39, 2.51, 2.62, 2.69], "N": [2.49, 2.58, 2.64, 2.69]}, "next_atom_beyond_those_A": 3.12, "Voronoi_volume_A3": 13.5, "Bader_charge_e": -0.81}, "antisites": ["Ru on N"], "atoms_between_sites": ["N", "Ta"], "host_atoms_well_off_their_sites": 1, "over_the_lowest_form_eV": {"r²SCAN": 2.18}}, {"form": "G", "Ru": {"height_A": 1.65, "neighbours_A": {"N": [2.1, 2.26, 2.27], "Ta": [2.45, 2.45, 2.47, 2.48, 2.69]}, "next_atom_beyond_those_A": 3.03, "Voronoi_volume_A3": 11.8, "Bader_charge_e": -0.68}, "atoms_between_sites": ["N", "Ru"], "host_atoms_well_off_their_sites": 1, "over_the_lowest_form_eV": {"r²SCAN": 2.31}}, {"form": "H", "Ru": {"height_A": 0.05, "neighbours_A": {"N": [2.0, 2.26], "Ta": [2.32, 2.43, 2.47, 2.62, 2.71, 2.71]}, "next_atom_beyond_those_A": 3.02, "Voronoi_volume_A3": 13.2, "Bader_charge_e": -1.02}, "atoms_between_sites": ["N", "Ru"], "host_atoms_well_off_their_sites": 1, "over_the_lowest_form_eV": {"r²SCAN": 2.47}}], "main_hops": [{"hop": 1, "between_forms": ["A", "A"], "atoms_that_move_A": [["Ru", 0.89]], "Ru_at_the_top": {"height_A": 0.33, "neighbours_A": {"N": [2.21, 2.58, 2.58], "Ta": [2.34, 2.42, 2.6, 2.6]}, "next_atom_beyond_those_A": 2.98, "Voronoi_volume_A3": 14.1, "Bader_charge_e": -1.05}, "top_over_its_two_ends_eV": {"r²SCAN": [0.2, 0.2]}, "top_over_the_lowest_form_eV": {"r²SCAN": 0.2}}, {"hop": 2, "between_forms": ["A", "B"], "atoms_that_move_A": [["Ru", 1.23]], "Ru_at_the_top": {"height_A": 0.03, "neighbours_A": {"N": [2.1, 2.32], "Ta": [2.33, 2.45, 2.45, 2.58, 2.58, 2.62]}, "next_atom_beyond_those_A": 3.21, "Voronoi_volume_A3": 13.4, "Bader_charge_e": -1.2}, "top": "Its higher end, as no barrier was found between the two.", "top_over_its_two_ends_eV": {"r²SCAN": [0.86, 0.0]}, "top_over_the_lowest_form_eV": {"r²SCAN": 0.86}}, {"hop": 3, "between_forms": ["E", "H"], "atoms_that_move_A": [["N", 2.01]], "N_at_the_top": {"height_A": 0.05, "neighbours_A": {"Ta": [2.0, 2.05], "Ru": [2.01]}, "next_atom_beyond_those_A": 2.3, "Voronoi_volume_A3": 11.2, "Bader_charge_e": -1.42}, "top_over_its_two_ends_eV": {"r²SCAN": [1.42, 0.97]}, "top_over_the_lowest_form_eV": {"r²SCAN": 3.44}}, {"hop": 4, "between_forms": ["D", "G"], "atoms_that_move_A": [["N", 2.04]], "N_at_the_top": {"height_A": 0.13, "neighbours_A": {"Ta": [1.93, 1.98, 2.04]}, "next_atom_beyond_those_A": 2.41, "Voronoi_volume_A3": 11.5, "Bader_charge_e": -1.58}, "top_over_its_two_ends_eV": {"r²SCAN": [1.66, 1.26]}, "top_over_the_lowest_form_eV": {"r²SCAN": 3.57}}, {"hop": 5, "between_forms": ["E", "F"], "atoms_that_move_A": [["Ru", 2.55]], "Ru_at_the_top": {"height_A": 0.09, "neighbours_A": {"Ta": [2.21, 2.23, 2.28]}, "next_atom_beyond_those_A": 3.01, "Voronoi_volume_A3": 16.5, "Bader_charge_e": -1.24}, "top_over_its_two_ends_eV": {"r²SCAN": [2.38, 2.22]}, "top_over_the_lowest_form_eV": {"r²SCAN": 4.4}}, {"hop": 6, "between_forms": ["C", "D"], "atoms_that_move_A": [["Ru", 2.21], ["Ta", 0.95]], "Ru_at_the_top": {"height_A": 1.08, "neighbours_A": {"Ta": [2.2, 2.21, 2.6, 2.6, 2.61], "N": [2.45]}, "next_atom_beyond_those_A": 3.11, "Voronoi_volume_A3": 14.6, "Bader_charge_e": -1.05}, "top_over_its_two_ends_eV": {"r²SCAN": [3.44, 2.81]}, "top_over_the_lowest_form_eV": {"r²SCAN": 4.72}}], "lowest_route_along_[1-210]": {"hops_in_a_repeat": 3, "repeat_A": {"[1-210]": 2.94, "[10-1-1]": 0.0}, "highest_hop": 2, "migration_barrier_eV": {"r²SCAN": 0.86, "PBEsol": 0.86, "RPBE": 0.82}}, "lowest_route_along_[10-1-1]": {"hops_in_a_repeat": 10, "repeat_A": {"[1-210]": 0.0, "[10-1-1]": 5.85}, "highest_hop": 6, "migration_barrier_eV": {"r²SCAN": 4.72, "PBEsol": 4.79, "RPBE": 4.36}}}], "result": {"in the perfect crystal": {"migration_barrier_eV": {"r²SCAN": 2.1, "PBEsol": 2.0, "RPBE": 1.95}}, "along [1-210]": {"migration_barrier_eV": {"r²SCAN": 0.86, "PBEsol": 0.86, "RPBE": 0.82}}, "along [10-1-1]": {"migration_barrier_eV": {"r²SCAN": 4.72, "PBEsol": 4.79, "RPBE": 4.36}}, "segregation_energy_eV_negative_if_bound": {"r²SCAN": -8.69, "PBEsol": -8.46, "RPBE": -7.86}, "easiest_top_over_the_lowest_state_in_the_perfect_crystal_eV": {"r²SCAN": -7.83, "PBEsol": -7.59, "RPBE": -7.04}, "easiest_direction_less_the_perfect_crystal_eV": {"r²SCAN": -1.24, "PBEsol": -1.14, "RPBE": -1.13}, "agreement": "The methods agree on the sign. In r²SCAN, PBEsol and RPBE the migration barrier is lower along the boundary. They span 0.11 eV, or 9% of the largest.", "with_the_segregation_energy_counted": {"about": "That difference plus the segregation energy is the change in the activation energy of the flux that this defect carries, while it's dilute and in equilibrium with the perfect crystal. A strongly bound one soon fills its sites, and then gains less. Another defect may carry more.", "easiest_direction_less_the_perfect_crystal_eV": {"r²SCAN": -9.93, "PBEsol": -9.6, "RPBE": -8.99}, "agreement": "The methods agree on the sign. In r²SCAN, PBEsol and RPBE that flux has a lower activation energy along the boundary. They span 0.94 eV, or 9% of the largest."}, "log10_rates": {"about": "The common logarithm of (kT/h) exp(−E/kT), per second, with that migration barrier as E. The prefactor is assumed, and entropies and correlation are left out, so it may be off by a few powers of ten. It's for a defect that is already there.", "at_100_C": {"easiest direction": {"r²SCAN": 1.3, "PBEsol": 1.3, "RPBE": 1.8, "spread": 0.5}, "perfect crystal": {"r²SCAN": -15.5, "PBEsol": -14.1, "RPBE": -13.4, "spread": 2.1}}, "at_400_C": {"easiest direction": {"r²SCAN": 6.7, "PBEsol": 6.7, "RPBE": 7.0, "spread": 0.3}, "perfect crystal": {"r²SCAN": -2.6, "PBEsol": -1.8, "RPBE": -1.5, "spread": 1.1}}}}, "structures": {"of": "Ru as an interstitial, at the boundary, relaxed in r²SCAN", "cell_A": [[5.873, 5.8473, 0.0], [-5.873, 5.8473, 0.0], [0.0, 0.0, 28.5803]], "boundary_at_z_A": 14.29, "symbols": "N Ta N Ta N Ta N Ta N Ta N Ta N Ta N Ta N Ta N Ta N Ta N Ta N Ta N Ta N Ta N Ta N Ta N Ta N Ta N Ta N Ta N Ta N Ta N Ta N Ta N Ta N Ta N Ta N Ta N Ta N Ta N Ta N Ta N Ta N Ta N Ta N Ta N Ta N Ta N Ta N Ta N Ta N Ta N Ta N Ta N Ta N Ta N Ta N Ta N Ta N Ta N Ta N Ta N Ta N Ta N Ta N Ta N Ta N Ta N Ta N Ta N Ta N Ta N Ta N Ta N Ta N Ta N Ta N Ta N Ta N Ta N Ta N Ta N Ta N Ta N Ta N Ta N Ta N Ta N Ta N Ta N Ta N Ta N Ta N Ta N Ta N Ta N Ta Ru", "lowest_form_A": [[-2.94, 6.3, 0.2], [-1.47, 10.4, 0.21], [-2.94, 9.8, 1.61], [-2.94, 7.7, 1.79], [-1.47, 10.99, 26.83], [-1.47, 7.28, 27.57], [0.0, 0.46, 0.2], [1.47, 4.55, 0.21], [-0.0, 3.95, 1.61], [0.0, 1.85, 1.79], [1.47, 5.14, 26.83], [1.47, 1.44, 27.57], [-0.0, 6.3, 0.2], [1.47, 10.4, 0.21], [-0.0, 9.8, 1.61], [-0.0, 7.7, 1.79], [1.47, 10.99, 26.83], [1.47, 7.28, 27.57], [2.94, 6.3, 0.2], [4.4, 10.4, 0.21], [2.94, 9.8, 1.61], [2.94, 7.7, 1.79], [4.4, 10.99, 26.83], [4.4, 7.28, 27.57], [-1.47, 6.34, 2.81], [-1.47, 9.98, 3.14], [-2.94, 8.54, 3.99], [-2.94, 6.37, 4.37], [-1.48, 10.76, 5.22], [-1.48, 8.58, 5.64], [-2.95, 7.13, 6.48], [-2.95, 10.8, 6.89], [-1.48, 9.35, 7.73], [-1.49, 7.17, 8.14], [-2.95, 11.56, 8.97], [-2.96, 9.37, 9.4], [-1.5, 7.94, 10.23], [-1.49, 11.57, 10.62], [-2.96, 10.16, 11.51], [-2.94, 7.94, 11.94], [-1.49, 6.55, 12.55], [-1.46, 10.2, 13.26], [-2.92, 11.27, 14.49], [-1.48, 7.17, 14.52], [-2.89, 7.69, 15.98], [-2.91, 9.82, 16.09], [-1.45, 11.18, 17.13], [-1.44, 7.52, 17.49], [-2.91, 8.99, 18.33], [-2.92, 11.15, 18.7], [-1.45, 6.76, 19.56], [-1.45, 8.95, 19.98], [-2.92, 10.4, 20.81], [-2.92, 6.73, 21.22], [-1.45, 8.18, 22.06], [-1.46, 10.37, 22.47], [-2.93, 5.97, 23.31], [-2.93, 8.16, 23.73], [-1.46, 9.6, 24.56], [-1.46, 5.94, 24.96], [-2.93, 7.38, 25.84], [-2.93, 9.55, 26.26], [1.46, 0.49, 2.81], [1.46, 4.14, 3.14], [-0.01, 2.69, 3.99], [-0.01, 0.53, 4.37], [1.46, 4.92, 5.22], [1.46, 2.74, 5.64], [-0.01, 1.28, 6.48], [-0.01, 4.95, 6.88], [1.46, 3.5, 7.73], [1.45, 1.31, 8.14], [-0.02, 5.72, 8.97], [-0.02, 3.54, 9.38], [1.45, 2.08, 10.23], [1.45, 5.75, 10.61], [-0.02, 4.33, 11.47], [-0.05, 2.06, 11.83], [1.46, 0.72, 12.64], [1.53, 4.64, 13.23], [0.02, 5.49, 14.5], [1.52, 0.35, 15.14], [0.06, 1.87, 15.91], [0.04, 4.01, 16.1], [1.49, 5.33, 17.14], [1.5, 1.76, 17.52], [0.02, 3.14, 18.32], [0.02, 5.3, 18.71], [1.49, 0.92, 19.57], [1.49, 3.1, 19.99], [0.01, 4.55, 20.81], [0.02, 0.88, 21.22], [1.48, 2.33, 22.07], [1.48, 4.52, 22.47], [0.01, 0.12, 23.3], [0.01, 2.31, 23.73], [1.48, 3.75, 24.56], [1.48, 0.1, 24.96], [0.0, 1.54, 25.84], [0.0, 3.71, 26.26], [1.46, 6.33, 2.81], [1.46, 9.98, 3.14], [-0.01, 8.54, 3.99], [-0.01, 6.37, 4.37], [1.46, 10.76, 5.22], [1.46, 8.59, 5.64], [-0.01, 7.13, 6.48], [-0.01, 10.8, 6.89], [1.45, 9.35, 7.73], [1.45, 7.17, 8.13], [-0.01, 11.56, 8.98], [-0.02, 9.38, 9.4], [1.45, 7.94, 10.22], [1.45, 11.58, 10.66], [-0.02, 10.14, 11.51], [-0.03, 7.97, 11.91], [1.45, 6.62, 12.5], [1.48, 10.18, 13.22], [-0.13, 11.09, 14.49], [1.46, 7.22, 14.47], [0.0, 7.7, 15.93], [-0.02, 9.75, 16.14], [1.49, 11.23, 17.06], [1.49, 7.52, 17.45], [0.02, 8.99, 18.31], [0.02, 11.16, 18.7], [1.49, 6.76, 19.55], [1.49, 8.95, 19.96], [0.02, 10.4, 20.8], [0.02, 6.73, 21.22], [1.48, 8.18, 22.06], [1.48, 10.36, 22.47], [0.01, 5.97, 23.3], [0.01, 8.16, 23.73], [1.48, 9.6, 24.56], [1.48, 5.95, 24.96], [0.0, 7.38, 25.84], [0.0, 9.55, 26.25], [4.4, 6.33, 2.81], [4.4, 9.98, 3.14], [2.93, 8.54, 3.99], [2.93, 6.37, 4.37], [4.39, 10.76, 5.22], [4.39, 8.59, 5.64], [2.92, 7.13, 6.47], [2.92, 10.8, 6.89], [4.39, 9.35, 7.72], [4.39, 7.16, 8.13], [2.92, 11.56, 8.98], [2.92, 9.38, 9.4], [4.38, 7.94, 10.2], [4.38, 11.59, 10.64], [2.94, 10.14, 11.52], [2.92, 7.97, 11.91], [4.39, 6.54, 12.52], [4.5, 10.2, 13.27], [3.12, 11.09, 14.47], [4.39, 7.17, 14.48], [2.96, 7.69, 15.92], [3.01, 9.74, 16.15], [4.42, 11.18, 17.14], [4.44, 7.53, 17.46], [2.96, 8.98, 18.3], [2.96, 11.16, 18.71], [4.43, 6.76, 19.55], [4.42, 8.94, 19.97], [2.95, 10.39, 20.8], [2.95, 6.73, 21.21], [4.42, 8.18, 22.06], [4.42, 10.36, 22.47], [2.95, 5.97, 23.3], [2.95, 8.16, 23.73], [4.41, 9.6, 24.56], [4.41, 5.95, 24.96], [2.94, 7.38, 25.84], [2.94, 9.55, 26.25], [1.02, 2.43, 14.01]], "top_of_the_easiest_route_A": [[-2.94, 6.3, 0.2], [-1.47, 10.4, 0.21], [-2.94, 9.8, 1.61], [-2.94, 7.7, 1.79], [-1.47, 10.99, 26.83], [-1.47, 7.28, 27.57], [0.0, 0.46, 0.2], [1.47, 4.55, 0.21], [0.0, 3.95, 1.61], [0.0, 1.85, 1.79], [1.47, 5.14, 26.83], [1.47, 1.44, 27.57], [0.0, 6.3, 0.2], [1.47, 10.4, 0.21], [0.0, 9.8, 1.61], [0.0, 7.7, 1.79], [1.47, 10.99, 26.83], [1.47, 7.28, 27.57], [2.94, 6.3, 0.2], [4.4, 10.4, 0.21], [2.94, 9.8, 1.61], [2.94, 7.7, 1.79], [4.4, 10.99, 26.83], [4.4, 7.28, 27.57], [-1.47, 6.33, 2.8], [-1.47, 9.98, 3.13], [-2.94, 8.53, 3.98], [-2.94, 6.37, 4.36], [-1.47, 10.76, 5.21], [-1.47, 8.58, 5.62], [-2.94, 7.12, 6.46], [-2.94, 10.79, 6.87], [-1.47, 9.34, 7.71], [-1.47, 7.16, 8.11], [-2.93, 11.55, 8.94], [-2.94, 9.36, 9.37], [-1.47, 7.92, 10.2], [-1.46, 11.57, 10.61], [-2.93, 10.13, 11.42], [-2.94, 7.95, 11.92], [-1.47, 6.54, 12.49], [-1.44, 10.17, 13.2], [-3.01, 11.11, 14.48], [-1.46, 7.05, 14.5], [-2.94, 7.68, 15.92], [-2.94, 9.78, 16.12], [-1.48, 11.19, 17.1], [-1.47, 7.53, 17.48], [-2.93, 8.98, 18.34], [-2.93, 11.15, 18.72], [-1.48, 6.77, 19.59], [-1.46, 8.95, 19.98], [-2.93, 10.4, 20.82], [-2.94, 6.73, 21.24], [-1.47, 8.18, 22.08], [-1.47, 10.36, 22.48], [-2.94, 5.97, 23.32], [-2.94, 8.16, 23.74], [-1.47, 9.6, 24.56], [-1.47, 5.95, 24.97], [-2.94, 7.38, 25.84], [-2.94, 9.55, 26.26], [1.47, 0.48, 2.8], [1.47, 4.13, 3.13], [0.0, 2.68, 3.98], [0.0, 0.52, 4.36], [1.47, 4.91, 5.21], [1.47, 2.73, 5.63], [0.0, 1.27, 6.46], [0.0, 4.94, 6.86], [1.47, 3.49, 7.71], [1.47, 1.3, 8.12], [-0.0, 5.71, 8.93], [-0.0, 3.52, 9.37], [1.46, 2.07, 10.2], [1.47, 5.74, 10.57], [-0.0, 4.34, 11.38], [-0.0, 2.07, 11.88], [1.47, 0.65, 12.55], [1.54, 4.47, 13.08], [0.0, 5.35, 14.5], [1.49, 0.95, 14.63], [0.0, 1.8, 16.02], [0.0, 4.03, 16.43], [1.48, 5.35, 17.2], [1.49, 1.69, 17.51], [0.0, 3.14, 18.4], [0.0, 5.34, 18.8], [1.47, 0.91, 19.58], [1.47, 3.1, 20.0], [0.0, 4.55, 20.85], [0.0, 0.88, 21.23], [1.47, 2.33, 22.08], [1.47, 4.52, 22.49], [0.0, 0.12, 23.32], [0.0, 2.31, 23.74], [1.47, 3.75, 24.57], [1.47, 0.1, 24.97], [0.0, 1.54, 25.84], [0.0, 3.71, 26.26], [1.47, 6.33, 2.8], [1.47, 9.98, 3.13], [0.0, 8.53, 3.98], [0.0, 6.37, 4.36], [1.47, 10.76, 5.21], [1.47, 8.58, 5.62], [0.0, 7.12, 6.45], [-0.0, 10.79, 6.87], [1.47, 9.34, 7.71], [1.47, 7.16, 8.11], [0.0, 11.55, 8.95], [-0.0, 9.36, 9.38], [1.47, 7.92, 10.2], [1.46, 11.57, 10.61], [0.0, 10.12, 11.47], [0.0, 7.94, 11.9], [1.47, 6.54, 12.49], [1.44, 10.17, 13.2], [0.0, 11.11, 14.52], [1.46, 7.05, 14.5], [0.0, 7.67, 15.92], [0.0, 9.76, 16.12], [1.48, 11.19, 17.1], [1.47, 7.53, 17.48], [0.0, 8.98, 18.32], [0.0, 11.15, 18.7], [1.48, 6.77, 19.59], [1.46, 8.95, 19.98], [0.0, 10.4, 20.81], [0.0, 6.74, 21.25], [1.47, 8.18, 22.08], [1.47, 10.36, 22.48], [0.0, 5.97, 23.32], [0.0, 8.16, 23.74], [1.47, 9.6, 24.56], [1.47, 5.95, 24.97], [0.0, 7.38, 25.84], [0.0, 9.55, 26.26], [4.4, 6.33, 2.8], [4.4, 9.98, 3.13], [2.94, 8.53, 3.98], [2.94, 6.37, 4.36], [4.4, 10.76, 5.21], [4.4, 8.57, 5.62], [2.94, 7.12, 6.46], [2.94, 10.79, 6.87], [4.4, 9.34, 7.71], [4.4, 7.15, 8.12], [2.93, 11.55, 8.94], [2.94, 9.36, 9.37], [4.42, 7.92, 10.2], [4.4, 11.59, 10.57], [2.92, 10.13, 11.42], [2.94, 7.95, 11.92], [4.41, 6.5, 12.55], [4.33, 10.32, 13.08], [3.01, 11.11, 14.48], [4.38, 6.79, 14.63], [2.94, 7.68, 15.92], [2.94, 9.78, 16.12], [4.39, 11.2, 17.2], [4.39, 7.54, 17.51], [2.93, 8.98, 18.34], [2.93, 11.15, 18.72], [4.4, 6.76, 19.58], [4.4, 8.94, 20.0], [2.93, 10.4, 20.82], [2.94, 6.73, 21.24], [4.4, 8.18, 22.08], [4.4, 10.37, 22.49], [2.94, 5.97, 23.32], [2.94, 8.16, 23.74], [4.4, 9.6, 24.57], [4.4, 5.95, 24.97], [2.94, 7.38, 25.84], [2.94, 9.55, 26.26], [-0.0, 3.03, 14.32]]}, "notes_on_the_results": {"doubts": ["For Ru as an interstitial, at the boundary: its route along [10-1-1] passes a form with an atom on another element's site, and such routes weren't sought systematically.", "For Ru as an interstitial, at the boundary: its lowest form also has Ta of the clean cell over 0.7 Å from any site, as when the guest pushes an atom aside or takes its place.", "For Ru as an interstitial, in the perfect crystal: its route in any direction passes a form with an atom on another element's site, and such routes weren't sought systematically."]}, "run_times": ["search for forms and paths on the learned potential PET-MAD (177 atoms): 6,471 s on 16 vCPUs (Intel Xeon).", "r²SCAN relaxations of forms, paths and saddles in the DFT code, 14 runs (177 atoms): 14 to 185 s each on one H100.", "force constants on the learned potential PET-MAD, from which DFT's optimiser starts, 11 runs (177 atoms): 46 to 161 s each on 8 vCPUs (AMD EPYC, Intel Xeon).", "search for forms and paths on the learned potential PET-MAD, 19 runs (129 to 177 atoms): 2 to 1,330 s each on 8 vCPUs (AMD EPYC, Intel Xeon).", "r²SCAN single point, with a search for lower electronic states, in the DFT code, in which at least one calculation stopped for want of memory: 356 s on 16 vCPUs (Intel Xeon Platinum 8488C).", "r²SCAN single point, with a search for lower electronic states, in the DFT code, 20 runs (129 to 433 atoms): 38 to 127 s each on one H100.", "PBEsol stresses of the perfect crystal, for its lattice, in the DFT code (2 atoms): 7 s on 16 vCPUs (AMD EPYC).", "PBEsol single point, with a search for lower electronic states, in the DFT code, 5 runs (129 to 177 atoms): 30 to 51 s each on one H100.", "RPBE stresses of the perfect crystal, for its lattice, in the DFT code (2 atoms): 10 s on 16 vCPUs (AMD EPYC).", "RPBE single point, with a search for lower electronic states, in the DFT code, 5 runs (129 to 177 atoms): 30 to 43 s each on one H100.", "r²SCAN single point, with a search for lower electronic states, in the DFT code, 2 runs (128 to 176 atoms): 491 to 1,677 s each on 16 vCPUs (AMD EPYC, Intel Xeon 6975P-C).", "PBEsol single point, with a search for lower electronic states, in the DFT code, 2 runs (128 to 176 atoms): 308 to 1,180 s each on 16 vCPUs (AMD EPYC, Intel Xeon 6975P-C).", "RPBE single point, with a search for lower electronic states, in the DFT code, 2 runs (128 to 176 atoms): 261 to 1,127 s each on 16 vCPUs (AMD EPYC, Intel Xeon 6975P-C).", "r²SCAN relaxations of forms, paths and saddles in the DFT code, 18 runs (129 atoms): 277 to 9,023 s each on 8 vCPUs (AMD EPYC 9755).", "r²SCAN relaxation (129 atoms): 410 s on 8 vCPUs (AMD EPYC 9755).", "r²SCAN relaxation (433 atoms): 55 s on one H100."]}